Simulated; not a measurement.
{"formula": "Rh2PtAl", "space_group": "Cmmm", "property": "Bader charges", "method": {"name": "r²SCAN, with Bader's analysis of the density", "program": "our DFT code", "known_error": "In our tests on over 100 crystals, our DFT code's and VASP's mean charges of an element differed by 0.01 e in the median, and by about 0.3 e at most, in perchlorates, where our DFT code's match a calculation with all the electrons."}, "notes": ["A Bader charge is not an oxidation state: in a salt it's usually smaller, and in an alloy it also counts how the atoms share the space.", "Our own script averages the atoms' charges, and gives any maximum of the density on a bond between two like atoms of a non-metal or metalloid to those atoms.", "Electrons between the atoms, as in an electride, count as an atom's unless the density has a maximum there.", "The values leave out spin–orbit coupling."], "structure": {"cell": {"a": 5.521, "b": 7.297, "c": 2.787}, "sites": [["Rh", "4e", 0.25, 0.25, 0], ["Pt", "2c", 0.5, 0, 0.5], ["Al", "2d", 0, 0, 0.5]], "relaxed_in": "r²SCAN", "starting_structure": "a calculated one from the Alexandria database"}, "values": {"mean_charges_e": {"Rh": -0.69, "Pt": -0.55, "Al": 1.93}, "mean_basin_volumes_Å3": {"Rh": 16.7, "Pt": 16.7, "Al": 6.0}}, "ground_state": {"method": "r²SCAN", "program": "our DFT code", "energy_above_hull_meV_per_atom": 74, "magnetic_order": "none"}, "run_times": {"this_property": ["Our DFT code, r²SCAN single point with Bader charges (4 atoms, 3,744 k-points): 39 s on 4 vCPUs (Intel Xeon)."]}}